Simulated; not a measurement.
{"formula": "Ca2MgIn3", "space_group": "Fmmm", "property": "relaxed structure and formation energy", "method": {"name": "r²SCAN", "program": "dft", "known_error": "On alloys and other crystals with few anions or none in our tests, it missed measured formation enthalpies by 0.05 eV per atom and volumes by 1.5% on average. Its competing phases and elements may have used any of our builds. Put on one zero, their energies agreed within 0.13 meV per atom in nine of ten, but about one magnetic run in fifty ended in another state."}, "notes": ["A learned potential took the relaxation's first steps, and DFT finished it. No distortion of lower symmetry was looked for, except any that an order of spins or orbitals brings, so the crystal may be unstable against one.", "The hull is built from a list of measured and predicted phases of these elements, in the same method. Most of those were relaxed by a learned potential and then loosely by DFT, which in a few left the potential's cell as it was.", "The states at the Fermi level are averaged over about 0.1 eV.", "A label such as Ca1 counts that element's sites, in the structure's order.", "The formation energy is relative to fcc Ca, hcp Mg and tetragonal In.", "Our list of phases has no other structure of this formula, so none was compared."], "values": {"formation_energy_eV_per_atom": -0.469, "energy_above_hull_meV_per_atom": 37, "cohesive_energy_eV_per_atom": 2.65, "band_gap_eV": 0.0, "states_at_fermi_level_per_eV_per_atom": 0.4, "unenhanced_sommerfeld_coefficient_mJ_per_K2_per_mol_of_atoms": 0.95, "density_g_per_cm3": 4.63, "volume_Å3_per_atom": 26.85, "magnetic_order": "none", "dimensions_of_bonding": 3, "is_polar": false, "nearest_neighbours_Å": {"Mg–In": 2.84, "Ca–In": 3.42}, "neighbours": {"Ca1": "8 In at 3.42 Å, 4 Mg at 3.43 Å and 2 Ca at 3.74 Å", "Ca2": "10 In (8 at 3.44 and 2 at 3.45 Å), 2 Mg at 3.45 Å and 2 Ca at 3.72 and 3.75 Å", "Mg": "3 In (1 at 2.84 and 2 at 2.87 Å) and 6 Ca (4 at 3.43 and 2 at 3.45 Å)", "In1": "1 Mg at 2.84 Å, 2 In at 2.89 Å and 6 Ca (4 at 3.42 and 2 at 3.45 Å)", "In2": "1 Mg at 2.87 Å, 2 In at 2.89 and 2.91 Å and 6 Ca (2 at 3.42 and 4 at 3.44 Å)"}, "lowest_mixture_of_other_formulas": [{"formula": "CaIn2", "space_group": "P6_3/mmc", "share_of_atoms": 0.5, "formation_energy_eV_per_atom": -0.594, "structure_is_from": "the Materials Project"}, {"formula": "CaMgIn", "space_group": "P-62m", "share_of_atoms": 0.5, "formation_energy_eV_per_atom": -0.419, "structure_is_from": "OQMD"}], "energy_above_that_mixture_meV_per_atom": 37}, "structure": {"cell": {"a": 7.478, "b": 9.97, "c": 17.287}, "sites": [["Ca", "8f", 0.25, 0.25, 0.25], ["Ca", "8g", 0.249, 0, 0], ["Mg", "8i", 0, 0, 0.3326], ["In", "8i", 0, 0, 0.1681], ["In", "16m", 0, 0.2491, 0.4158]], "relaxed_in": "r²SCAN", "before_relaxation": {"source": "a calculated one from the Alexandria database", "space_group": "Fmmm", "cell": {"a": 7.382, "b": 10.089, "c": 17.509}, "sites": [["Ca", "8f", 0.25, 0.25, 0.25], ["Ca", "8g", 0.2481, 0, 0], ["Mg", "8i", 0, 0, 0.3325], ["In", "8i", 0, 0, 0.1682], ["In", "16m", 0, 0.2481, 0.4156]]}}, "notes_on_the_results": {"notes": ["The relaxed crystal is itself among the listed phases, one from Alexandria.", "No lower state came from starting with parallel or opposed spins."]}, "run_times": {"relaxation_and_ground_state": ["The learned potential PET-MAD, first guess at the structure, which DFT may not use (12 atoms): 11 s on 4 vCPUs (AMD EPYC).", "r²SCAN single point, 6 runs (12 atoms): from 11 s (96 k-points, light settings) to 23 s (96 k-points, spin-polarised, light settings) on 4 vCPUs (AMD EPYC), summing to 1.8 min.", "r²SCAN single point, 5 runs: from 13 s (12 atoms, 297 k-points) to 19 s (24 atoms, 48 k-points, spin-polarised, light settings) on 16 vCPUs (AMD EPYC), summing to 74 s.", "r²SCAN relaxation (12 atoms, 135 k-points, 5 steps): 11 s on 16 vCPUs (AMD EPYC).", "r²SCAN single point with band energies (12 atoms, 189 k-points, bands at 137 k-points): 20 s on 16 vCPUs (AMD EPYC).", "Together these used 36 vCPU-minutes."]}}